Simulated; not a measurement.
{"formula": "Nb2FeSi2", "space_group": "C2/m", "property": "relaxed structure and formation energy", "method": {"name": "r²SCAN", "program": "dft", "known_error": "On magnetic metals in our tests, it missed measured formation enthalpies by 0.08 eV per atom and volumes by 2% on average. Its competing phases and elements may have used any of our builds. Put on one zero, their energies agreed within 0.13 meV per atom in nine of ten, but about one magnetic run in fifty ended in another state."}, "notes": ["A learned potential took the relaxation's first steps, and DFT finished it. No distortion of lower symmetry was looked for, except any that an order of spins or orbitals brings, so the crystal may be unstable against one.", "The hull is built from a list of measured and predicted phases of these elements, in the same method. Most of those were relaxed by a learned potential and then loosely by DFT, which in a few left the potential's cell as it was.", "In our tests the cohesive energies of 22 transition metals missed by 0.4 eV per atom on average, and a compound carries its elements' errors in proportion.", "The states at the Fermi level are averaged over about 0.1 eV.", "A label such as Nb1 counts that element's sites, in the structure's order.", "The formation energy is relative to bcc Nb, ferromagnetic bcc Fe and diamond Si.", "r²SCAN puts the magnetic metals Cr, Fe and Co too low in energy beside many of their compounds, so one that has been made can seem unstable, most of all where that element is among its competing phases. In our tests, the formation energies of CoSb, Co₂P, Zr₂Co, HfCo₂, FeGe, FeSi and Cr₃Si lay about 0.1 to 0.2 eV per atom above measured ones, but those of Pt's alloys with Cr or Fe (CrPt₃, FePt, FePt₃ and Fe₃Pt) lay about as far below.", "r²SCAN can give a metal moments that are too large, or that the real one lacks, and can choose the wrong order."], "values": {"formation_energy_eV_per_atom": -0.557, "energy_above_hull_meV_per_atom": 48, "cohesive_energy_eV_per_atom": 5.93, "band_gap_eV": 0.0, "states_at_fermi_level_per_eV_per_atom": 0.5, "unenhanced_sommerfeld_coefficient_mJ_per_K2_per_mol_of_atoms": 1.19, "density_g_per_cm3": 6.91, "volume_Å3_per_atom": 14.3, "magnetic_order": "antiferromagnetic", "kind_of_order_is_decided_in_this_method": true, "net_moment_μB_per_formula_unit": 0.0, "dimensions_of_bonding": 3, "is_polar": false, "nearest_neighbours_Å": {"Fe–Si": 2.2, "Nb–Si": 2.6}, "neighbours": {"Nb1": "6 Si (2 at 2.60, 2 at 2.69 and 2 at 2.75 Å), 4 Fe (2 at 2.74, 1 at 2.80 and 1 at 2.87 Å) and 5 Nb at 3.13 to 3.39 Å [1 more Si at 3.16 Å]", "Nb2": "6 Si at 2.60 to 2.79 Å, 2 Fe at 3.01 Å and 7 Nb at 3.19 to 3.39 Å", "Fe": "4 Si (2 at 2.20, 1 at 2.26 and 1 at 2.32 Å), 6 Nb at 2.74 to 3.01 Å and 2 Fe at 2.79 Å", "Si1": "3 Fe (2 at 2.20 and 1 at 2.26 Å), 1 Si at 2.42 Å and 5 Nb (1 at 2.60, 2 at 2.69 and 2 at 2.75 Å)", "Si2": "1 Fe at 2.32 Å, 1 Si at 2.37 Å and 7 Nb at 2.60 to 2.79 Å"}, "lowest_mixture_of_other_formulas": [{"formula": "Nb4Fe4Si7", "space_group": "I4/mmm", "share_of_atoms": 0.4, "formation_energy_eV_per_atom": -0.528, "structure_is_from": "the Materials Project"}, {"formula": "Nb5Si3", "space_group": "I4/mcm", "share_of_atoms": 0.32, "formation_energy_eV_per_atom": -0.738, "structure_is_from": "the Materials Project"}, {"formula": "NbFeSi", "space_group": "Pnma", "share_of_atoms": 0.28, "formation_energy_eV_per_atom": -0.565, "structure_is_from": "the Materials Project"}], "energy_above_that_mixture_meV_per_atom": 48}, "structure": {"cell": {"a": 9.621, "b": 3.734, "c": 9.093, "beta": 118.86}, "sites": [["Nb", "4i", 0.0075, 0, 0.1759], ["Nb", "4i", 0.1892, 0, 0.6008], ["Fe", "4i", 0.2798, 0, 0.126], ["Si", "4i", 0.3566, 0, 0.9271], ["Si", "4i", 0.4842, 0, 0.6216]], "relaxed_in": "r²SCAN", "before_relaxation": {"source": "a calculated one from the Open Quantum Materials Database", "space_group": "C2/m", "cell": {"a": 9.661, "b": 3.739, "c": 9.084, "beta": 118.75}, "sites": [["Nb", "4i", 0.0089, 0, 0.1771], ["Nb", "4i", 0.1887, 0, 0.602], ["Fe", "4i", 0.279, 0, 0.126], ["Si", "4i", 0.3567, 0, 0.9278], ["Si", "4i", 0.484, 0, 0.6225]]}}, "notes_on_the_results": {"notes": ["Another structure of this formula, one built by analogy with a form of Nb₂NiSi₂, in space group Immm, lies 33 meV per atom below the crystal. That structure has a formation energy of −0.590 eV per atom and 14.3 Å³ per atom, and is listed with 5 atoms in its primitive cell. On its own mesh of k-points, that structure's gap is zero in r²SCAN.", "The relaxed crystal is itself among the listed phases, one from OQMD."]}, "run_times": {"relaxation_and_ground_state": ["The learned potential PET-OMat, first guess at the structure, which DFT may not use (10 atoms): 12 s on 4 vCPUs (Intel Xeon).", "r²SCAN single point, 17 runs: from 7 s (10 atoms, 72 k-points, spin-polarised) to 2.1 min (20 atoms, 192 k-points, spin-polarised, light settings) on 16 vCPUs, summing to 8.1 min.", "r²SCAN single point, 7 runs (10 atoms): from 19 s (384 k-points, light settings) to 57 s (384 k-points, spin-polarised, light settings) on 4 vCPUs, summing to 3.6 min.", "r²SCAN single point, 2 runs (20 atoms, 192 k-points, spin-polarised, light settings): 3 to 4 s each on one H100 GPU.", "r²SCAN relaxation, 5 runs: from 12 s (10 atoms, 288 k-points, 6 steps) to 58 s (10 atoms, 288 k-points, spin-polarised, 12 steps) on 16 vCPUs (AMD EPYC), summing to 3.1 min.", "r²SCAN relaxation (20 atoms, 144 k-points, spin-polarised, 7 steps): 4 s on one H100 GPU.", "r²SCAN single point with band energies (20 atoms, 320 k-points, bands at 232 k-points, spin-polarised): 5 s on one H100 GPU.", "Together these used 3.2 vCPU-hours and 16 s of an H100."]}}